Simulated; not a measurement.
{"formula": "FeCo3Ga2", "space_group": "P-3m1", "property": "altermagnetism and spin splitting", "method": {"name": "r²SCAN", "program": "dft", "known_error": "Its classing of a given order agreed with a second analysis for all 137 antiferromagnets in our tests, so it is as sure as the calculated order and structure."}, "notes": ["The remaining notes are on the crystal's structure and ground state.", "r²SCAN puts the magnetic metals Cr, Fe and Co too low in energy beside many of their compounds, so one that has been made can seem unstable, most of all where that element is among its competing phases.", "r²SCAN can give a metal moments that are too large, or that the real one lacks, and can choose the wrong order."], "caution": "The crystal's structure or ground state is in some doubt; see the notes after the results.", "values": {"is_altermagnet": false, "largest_spin_moment_within_a_sphere_μB": 2.99}, "structure": {"cell": {"a": 4.02, "c": 9.912}, "sites": [["Fe", "2d", "1/3", "2/3", 0.1647], ["Co", "2c", 0, 0, 0.2497], ["Co", "2d", "1/3", "2/3", 0.4172], ["Co", "2d", "1/3", "2/3", 0.9169], ["Ga", "1a", 0, 0, 0], ["Ga", "1b", 0, 0, 0.5], ["Ga", "2d", "1/3", "2/3", 0.6724]], "relaxed_in": "r²SCAN", "starting_structure": "a guess, made by putting other elements into another crystal's structure, and relaxing or resizing it with learned potentials"}, "ground_state": {"method": "r²SCAN", "program": "dft", "energy_above_hull_meV_per_atom": 8, "magnetic_order": "antiferromagnetic"}, "notes_on_the_results": {"notes": ["In the calculated order, spins are parallel out to 2.50 Å, and opposed in all of the Co2–Co2 pairs at 2.84 Å and in none of the Co3–Co3 pairs at 2.85 Å. An element's sites are numbered as they come in the structure. The real crystal's pattern can be another.", "It isn't an altermagnet, since a translation takes one spin's atoms to the other's, which makes the two spins' bands the same at every k-point. None of the orders that were searched is one.", "The remaining notes are on the crystal's structure and ground state.", "Learned potentials relaxed some other structures of this formula and put them higher, and DFT didn't calculate them, so one may still be lower."]}}